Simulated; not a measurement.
{"formula": "SrCa2BiN", "space_group": "P4/mmm", "property": "large polarons", "method": {"name": "r²SCAN+rVV10, by Fröhlich's model and Feynman's solution of it, from the band masses, the Born charges and the vibrations at Γ, with the response to a field in r²SCAN", "program": "dft", "known_error": "In our tests on six simple semiconductors and halides, the electrons' coupling lay within 20% of the value that follows from measurements in five (listed by Devreese, arXiv:cond-mat/0004497) and was half of it in CuCl (whose measured phonon we took from memory), and holes, edges of d or f bands and compounds of Pb, Bi or Po weren't tested."}, "notes": ["Spin–orbit coupling is left out. Where an edge is made of the levels of Bi, other than s levels, it can change that carrier's mass severalfold, and the other values change with the mass.", "Masses are in electron masses, at the polar phonons' energy from each band edge, and α is the Fröhlich coupling. The model leaves out short-range forces, which can trap a carrier whatever its α.", "The remaining notes are on the crystal's structure and ground state.", "The ground state's two gaps alone don't show whether spin–orbit coupling has inverted the bands.", "Without spin–orbit coupling, the gap in r²SCAN+rVV10 of a compound of Pb, Bi or Po can be far wider than the real one, as it is in PbTe and Bi₂Te₃.", "With spin–orbit coupling a gap in r²SCAN+rVV10 is usually too narrow, unless the bands are inverted, so it needn't be nearer the real one than the gap without."], "caution": "Some of these results are doubtful; see the notes after them.", "values": {"electron_frohlich_coupling": 0.636, "electron_polaron_binding_meV": 22, "electron_polaron_mass_m_e": 0.2, "hole_frohlich_coupling": 0.62, "hole_polaron_binding_meV": 22, "hole_polaron_mass_m_e": 0.23, "mean_longitudinal_polar_phonon_meV": 34}, "structure": {"cell": {"a": 4.905, "c": 5.155}, "sites": [["Sr", "1a", 0, 0, 0], ["Ca", "2e", 0, 0.5, 0.5], ["Bi", "1c", 0.5, 0.5, 0], ["N", "1b", 0, 0, 0.5]], "relaxed_in": "r²SCAN+rVV10", "starting_structure": "a calculated one from the Alexandria database"}, "ground_state": {"method": "r²SCAN+rVV10", "program": "dft", "energy_above_hull_meV_per_atom": 20, "magnetic_order": "none"}, "notes_on_the_results": {"notes": ["ε∞ is 9.88 and ε₀ is 26.7, and 1/ε∞ − 1/ε₀, as a mean over directions, is 0.0637. The longitudinal polar modes that screen most lie between 13 and 50 meV. One mean stands for them only roughly.", "Electrons, at Γ: the conductivity mass is 0.17, and α uses ⟨√m⟩² = 0.23. Summed over the polar modes, α is 0.64, and with a mean phonon of 35 meV the length √(ħ/2mω) is 21.6 Å. The polaron is bound by 22.2 meV, and its mass is 0.20. With the band's anisotropy, the coupling adds to the polaron's mass, to first order, as α = 0.96 would in a round band. By direction and band, the masses run from about 0.054 to 0.67 or more, so one mass stands for them only roughly.", "Holes, at Γ: the conductivity mass is 0.20, and α uses ⟨√m⟩² = 0.22. Summed over the polar modes, α is 0.62, and with a mean phonon of 34 meV the length √(ħ/2mω) is 22.4 Å. The polaron is bound by 21.5 meV, and its mass is 0.23. With the band's anisotropy, the coupling adds to the polaron's mass, to first order, as α = 0.80 would in a round band. By direction and band, the masses run from about 0.070 to 0.44 or more, so one mass stands for them only roughly.", "Each band within 0.12 eV of an edge is calculated out to 0.4 Å⁻¹ from it, and interpolated smoothly between the calculated directions. The conductivity mass is from the carriers' mean squared speed in those bands, by Boltzmann's weights. Their kT is set to two fifths of the phonons' energy, so that a parabolic band's current would be carried at that energy.", "For the coupling and the range of masses, a band is taken as a parabola in each direction, which understates α and the polaron's mass where it flattens further out. Where it doesn't reach the phonons' energy, the parabola is fitted where it comes nearest to that, and is rough. In the coupling, a split-off band counts by its Boltzmann factor at 300 K, or is left out if it's over 0.04 eV away and flat in some direction. A polaron's mass is the conductivity mass times the factor that Feynman's whole solution gives for the ellipsoid that best fits its band.", "With so narrow a calculated gap, ε∞ and a light band's mass can be far off, and the polarons' values with them.", "Spin–orbit coupling more than halves the gap in r²SCAN+rVV10, so these values, which leave it out, may be far off."]}, "run_times": {"this_property": ["r²SCAN+rVV10 finite-difference Γ-point phonons with their ground state (5 atoms, 320 k-points): 28 s on 16 vCPUs (AMD EPYC).", "r²SCAN DFPT permittivity and Born charges with their ground state (5 atoms, 320 k-points, 3,211-point k-mesh for the density and further k-points of its own for the field's response): 25 s on 16 vCPUs (AMD EPYC).", "r²SCAN+rVV10 single point with band energies (5 atoms, 192 k-points, bands at 49 k-points): 15 s on 4 vCPUs (AMD EPYC).", "r²SCAN+rVV10 single point with band energies (5 atoms, 192 k-points, bands at 169 k-points): 7 s on 4 vCPUs (Intel Xeon).", "Together these used 16 vCPU-minutes."]}}